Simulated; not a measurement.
{"formula": "TiO2", "space_group": "I4_1/amd", "property": "the optical frequencies, with the atoms that move in each", "method": {"name": "lattice dynamics at Γ, starting from the crystal as relaxed in optB88-vdW", "program": "VASP 6.6.1", "run_in": "optB88-vdW", "as_run": ["VASP calculated the vibrations at Γ from displacements in optB88-vdW, for the relaxed crystal."], "in_general": "The harmonic frequencies at the zone centre of the primitive cell are calculated in the ground state's own method and magnetic order, for a metal or an insulator. They leave out the longitudinal shift, anharmonicity and the rest of the zone, so they can't show that a crystal is stable. Against 15 or more crystals' measurements, r²SCAN's and HSE06's highest frequency was typically 2 or 3% off, more if soft. Our DFT code gives the force constants, or VASP the forces on displaced atoms, from which our own scripts take them. The scripts impose the crystal's symmetry and the acoustic sum rule, and find the modes."}, "notes": ["VASP calculated the vibrations at Γ from displacements in optB88-vdW, for the relaxed crystal."], "structure": {"origin_choice": 2, "cell": {"a": 3.8, "c": 9.589}, "sites": [["Ti", "4a", 0, 0.75, 0.125], ["O", "8e", 0, 0.25, 0.0831]], "relaxed_in": "optB88-vdW", "starting_structure": "a measured one from the Crystallography Open Database"}, "values": {"lowest_optical_vibration_at_Γ_in_cm⁻¹": 127, "highest_vibration_at_Γ_without_the_longitudinal_shift_in_cm⁻¹": 611}, "notes_on_the_results": {"notes": ["Optical vibrations at Γ in cm⁻¹, each with the element that has the largest share of its kinetic energy: 127 (×2, 99% Ti), 176 (×2, 99% O), 220 (×2, 61% O), 315 (60% O), 370 (99% Ti), 415 (×2, 98% O), 489 (99% O), 503 (100% O), 527 (100% O), 611 (×2, 100% O). In a polar crystal these are the transverse frequencies.", "Each element's frequency in cm⁻¹, if one of its atoms moved in every primitive cell, all in step, with the other atoms held, as a root mean square over sites and directions: Ti 205 and O 412. That leaves out the forces between an atom and its own copies, the nearest 3.8 Å away, so an atom that moved alone could be far faster. The root mean square of all the frequencies at Γ, with the three acoustic ones as zero, is 356 cm⁻¹."]}, "run_times": {"this_calculation": ["VASP, optB88-vdW forces in one displaced cell for Γ phonons, 5 runs (6 atoms, 200 k-points): 42 to 94 s each on 16 vCPUs, summing to 5.2 min."]}}